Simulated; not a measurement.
{"formula": "HfZrMo", "space_group": "I4mm", "property": "electric field gradients and quadrupole couplings", "method": {"name": "r²SCAN", "program": "dft", "known_error": "These runs use the DFT code's usual PAW data, as the ground state did."}, "notes": ["The gradients are for atoms at rest. Vzz is the tensor's principal value of largest size. A coupling is the size of eQVzz/h, for the isotope's tabulated quadrupole moment Q (Stone, IAEA, INDC(NDS)-0833, 2021).", "Spin–orbit coupling is left out, which can move the gradients at and beside Hf. In our tests it moved some heavy elements' by next to nothing, and Bi's in Bi₂Se₃ by over half.", "The gradients are those of the magnetic state, whose order, uneven filling of the orbitals or slight distortion can give a site a gradient or an asymmetry that the structure's symmetry forbids. Where it makes a site's atoms differ, the largest is given. An NQR line leaves out the hyperfine field of that order, which would split it."], "caution": "Some of these results are doubtful; see the notes after them.", "structure": {"cell": {"a": 3.38, "c": 10.591}, "sites": [["Hf", "2a", 0, 0, 0], ["Zr", "2a", 0, 0, 0.2933], ["Mo", "2a", 0, 0, 0.644]], "relaxed_in": "r²SCAN", "starting_structure": "a calculated one from the Alexandria database"}, "values": {"sites": {"Hf": {"Vzz_1e21_V_per_m2": 6.36, "asymmetry": 0.0, "Vzz_axis": "along c (towards a neighbouring Zr)", "isotope": "177Hf", "quadrupole_coupling_size_MHz": 518, "highest_NQR_line_MHz": 111}, "Zr": {"Vzz_1e21_V_per_m2": -1.3, "asymmetry": 0.0, "isotope": "91Zr", "quadrupole_coupling_size_MHz": 5.54, "highest_NQR_line_MHz": 1.66}, "Mo": {"Vzz_1e21_V_per_m2": 4.86, "asymmetry": 0.0, "isotope": "95Mo", "quadrupole_coupling_size_MHz": 2.59, "highest_NQR_line_MHz": 0.776}}}, "ground_state": {"method": "r²SCAN", "program": "dft", "energy_above_hull_meV_per_atom": 119, "magnetic_order": "ferromagnetic", "kind_of_order_is_decided_in_this_method": false}, "notes_on_the_results": {"notes": ["At Zr and Mo, a coarser mesh of k-points may change the gradient by up to a quarter, or by 0.04 × 10²¹ V/m² where it is small.", "The remaining notes are on the crystal's structure and ground state.", "The magnetic order is undecided, since the lowest states are too close to rank with confidence. DFT often gives a metal weak moments that the real one lacks, so this one's may not be real."]}, "run_times": {"this_property": ["r²SCAN single point with electric field gradients (3 atoms, 18,432 k-points, spin-polarised): 2.9 min on 16 vCPUs (Intel Xeon).", "r²SCAN single point with electric field gradients on a coarser k-mesh as a check (3 atoms, 6,561 k-points, spin-polarised): 3.1 min on 4 vCPUs (Intel Xeon).", "Together these used 60 vCPU-minutes."]}}